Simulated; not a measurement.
{"material": "amorphous SiO₂/largely crystalline HfO₂ with an oxide layer of 75% Li and 25% Ba", "family": "dipole layers between amorphous silica and largely crystalline hafnia", "design": {"dopant": "Li", "codopant": "Ba", "share": 25}, "added_cations_1e14_per_cm2": {"Ba": 1.81, "Li": 5.44}, "method": "Learned potentials made this structure. NEP89 quenched the two films, and PET-MAD relaxed them, and then, with every mass set to 25 u, melted the middle of the stack at 5000 K, held it at 3200 K for 4.5 ps, cooled it to 1400 K in 9 ps and then to 100 K, and relaxed it. r²SCAN at 500 eV (PAW, Γ point, dipole correction) then relaxed it for up to 12 steps, towards 0.12 eV/Å. Atoms tagged 0 stayed where the potentials put them, and those tagged 2 moved as one body. The undoped stacks' and crystalline oxides' values were calculated beforehand in the DFT code, with the same PAW files. A threshold shift is the vacuum step of a blank, which is the same stack with a layer of HfO₂, less this stack's.", "check_against_measurements": "This method missed its check: for six elements, differences between mean shifts were 0.32 V off, where 0.25 was allowed and predicting no change gives 0.44. That supports a large change's direction, and not its size. The other quantities are unchecked. No measured shift was compared for Ba. No measured shift was compared for Li.", "limits": "There is no silicon channel, gate metal or fixed charge, and the layer was put at the interface by hand. The potentials have no explicit long-range electrostatics. PET-MAD's energies favour large dipoles more than r²SCAN's do, so it probably exaggerates differences between layers. The slab's free faces can set its gap. The melt's height is fixed by an assumed volume for each oxide, which the added thickness mostly repeats.", "note": "This is one small glass. Its step scatters from glass to glass by 0.6 to 1.2 V, depending on the layer, so only the mean of many is a prediction. A state's shares are as the DFT code divides it among the atoms, and another division would give other shares.", "zero_of_the_shifts": "The blank only adds HfO₂ to HfO₂, which should shift nothing, yet its vacuum step lies 0.26 ± 0.05 V from that of the stack with no layer, for an unknown cause. So the zero of these shifts is unsure by about that much, and those from the blank were mostly more negative than the measured ones.", "threshold_shift_of_all_cells_V": {"mean": -1.077, "standard_error": 0.077, "cells": 126, "mean_from_the_stack_with_no_layer": -0.805}, "r2SCAN": {"vacuum_step_hafnia_less_silica_eV": -0.477, "slab_gap_eV": 4.36, "highest_filled_state_shares": {"O": 0.95, "Si": 0.0, "Hf": 0.04, "Li": 0.0, "Ba": 0.0}, "lowest_empty_state_shares": {"O": 0.59, "Si": 0.08, "Hf": 0.15, "Li": 0.07, "Ba": 0.11}, "threshold_shift_V": -1.016, "largest_force_left_eV_per_angstrom": 0.084, "dopants": {"Ba": {"effective_coordination_number": 5.14, "oxygen_bond_angstrom": 2.714, "share_of_its_oxygens_on_Si": 0.42, "share_of_its_oxygens_on_Hf": 0.75}, "Li": {"effective_coordination_number": 3.14, "oxygen_bond_angstrom": 1.943, "share_of_its_oxygens_on_Si": 0.62, "share_of_its_oxygens_on_Hf": 0.62}}, "Si_O_Si_bridges": 42, "oxygens_on_one_Si": 12, "O_O_bonds": 0}, "HSE06_on_that_structure": {"vacuum_step_hafnia_less_silica_eV": -0.559, "slab_gap_eV": 5.38}, "structure_from_the_learned_potentials": {"cell_angstrom": [10.5, 10.5, 28.0], "elements": "O Si Si O O Si Si O O Si O O Si O O O O O Si O O O O O O O O O Si O O Si O O O Si Si O O O Si O O O Si O O Si O O Si Si Si O Si O O O O Si O O Si Si Si O Si Si O O O O Hf Hf O Hf Hf O O O Hf Hf O O O O O O O O O O Hf O O O Hf Hf Hf O O O O O O Hf O Hf O O O O O O O O O Hf Hf Hf O O O Hf O O O Hf O O Hf Hf Hf O O Hf O O Hf O O Hf O Hf Li Li Li O O O O Ba O Ba Li Li Li", "tags": "1000101111101001001100001010101011101111000010000101110001101010001001101211121122121222121222211212211122211212112222212111111212112122221111221111111111111", "positions_angstrom": [[10.211, 10.434, 10.165], [2.773, 7.508, 6.1], [5.548, 6.995, 6.904], [3.584, 1.217, 7.845], [2.426, 2.089, 10.104], [3.217, 6.475, 8.61], [10.253, 4.92, 10.61], [0.783, 0.254, 12.752], [3.413, 10.077, 9.847], [2.66, 8.714, 10.425], [8.202, 2.527, 9.199], [2.497, 7.604, 7.7], [1.03, 10.27, 14.34], [8.548, 8.969, 5.942], [0.393, 4.509, 6.679], [9.194, 7.166, 14.13], [6.854, 7.806, 7.416], [10.115, 5.268, 9.042], [3.602, 1.15, 9.442], [3.014, 3.316, 12.447], [9.142, 8.653, 8.512], [6.147, 5.694, 6.142], [2.276, 0.732, 5.713], [8.913, 0.657, 7.479], [1.3, 4.465, 10.911], [10.33, 0.14, 5.335], [10.208, 8.517, 12.112], [8.212, 4.478, 7.386], [10.151, 10.081, 11.767], [4.796, 1.503, 5.563], [9.24, 3.762, 11.124], [2.027, 4.667, 6.632], [3.156, 7.113, 10.11], [8.676, 0.076, 12.258], [4.985, 1.988, 9.834], [0.05, 9.358, 8.933], [5.261, 3.6, 9.554], [1.316, 8.705, 14.574], [6.067, 10.339, 12.35], [2.825, 8.674, 12.0], [6.69, 4.342, 6.843], [7.545, 0.778, 5.219], [4.416, 7.71, 5.948], [2.776, 3.269, 6.223], [7.233, 0.459, 11.496], [5.593, 3.934, 7.985], [2.401, 5.958, 5.664], [9.656, 5.201, 7.494], [9.346, 6.672, 6.883], [7.314, 2.104, 11.754], [8.824, 0.057, 5.947], [2.677, 3.497, 10.918], [10.131, 7.066, 12.794], [1.165, 8.526, 9.781], [1.202, 10.078, 6.04], [2.55, 5.073, 8.12], [4.798, 6.534, 8.264], [9.728, 6.141, 11.52], [3.911, 4.305, 10.141], [6.364, 1.635, 5.976], [6.55, 4.132, 10.416], [6.475, 1.238, 7.558], [7.836, 3.161, 10.644], [3.366, 1.736, 6.33], [7.773, 1.135, 8.541], [0.888, 9.844, 7.63], [0.709, 3.976, 15.935], [8.456, 7.984, 7.208], [6.737, 3.186, 5.731], [0.137, 2.767, 16.837], [7.381, 0.213, 9.861], [1.851, 8.677, 5.447], [4.479, 3.58, 18.596], [4.539, 2.204, 22.355], [8.363, 9.773, 17.073], [7.957, 3.676, 18.576], [1.049, 8.949, 18.606], [2.788, 1.055, 22.78], [2.362, 0.585, 14.883], [5.04, 0.878, 16.214], [2.786, 10.121, 21.252], [6.291, 10.119, 21.25], [1.534, 3.513, 14.684], [4.538, 3.456, 20.774], [6.066, 2.306, 18.352], [6.29, 8.747, 22.72], [9.789, 8.746, 22.732], [8.049, 8.708, 20.769], [3.34, 6.729, 15.071], [2.786, 6.308, 22.781], [6.29, 9.614, 18.841], [4.538, 0.732, 20.965], [9.786, 4.866, 21.256], [8.038, 5.984, 20.961], [6.289, 1.054, 22.778], [1.051, 0.047, 17.264], [8.366, 8.47, 18.638], [4.538, 7.454, 22.352], [1.38, 6.798, 15.285], [1.03, 8.708, 20.769], [8.041, 3.458, 20.772], [9.794, 9.94, 19.127], [2.833, 9.986, 19.099], [7.81, 1.366, 15.755], [1.037, 0.735, 20.963], [2.785, 4.867, 21.259], [4.537, 5.981, 20.966], [1.005, 5.938, 18.592], [6.275, 4.677, 19.175], [6.29, 3.496, 22.727], [1.592, 5.101, 16.806], [8.04, 0.735, 20.96], [10.087, 0.104, 15.022], [10.063, 7.404, 19.085], [1.037, 3.457, 20.776], [2.784, 8.747, 22.72], [6.288, 6.306, 22.779], [8.04, 2.202, 22.354], [6.288, 4.868, 21.256], [4.842, 6.031, 16.158], [4.539, 8.706, 20.769], [8.199, 7.201, 17.059], [3.808, 9.152, 16.877], [6.703, 0.689, 17.393], [2.689, 4.677, 19.17], [8.476, 1.745, 18.288], [9.817, 4.69, 19.053], [8.04, 7.454, 22.352], [2.483, 7.383, 18.893], [9.784, 3.494, 22.73], [9.708, 0.95, 16.926], [3.08, 0.515, 16.959], [1.035, 7.455, 22.353], [0.759, 7.617, 16.985], [9.785, 6.302, 22.781], [9.788, 10.116, 21.254], [9.788, 1.051, 22.781], [1.036, 5.983, 20.965], [4.284, 8.412, 18.664], [7.801, 4.268, 16.674], [3.169, 2.113, 18.141], [8.261, 5.912, 15.661], [2.788, 3.497, 22.731], [1.037, 2.201, 22.358], [9.368, 8.727, 15.677], [2.349, 2.207, 13.778], [1.59, 4.43, 13.136], [6.368, 5.894, 14.916], [4.576, 4.187, 16.644], [1.067, 6.382, 13.242], [10.154, 5.146, 15.41], [4.339, 9.301, 13.895], [5.237, 6.928, 17.816], [6.034, 2.908, 14.79], [8.515, 0.596, 14.157], [1.576, 2.866, 19.014], [2.54, 6.82, 12.072]]}, "structure_after_r2SCAN": {"cell_angstrom": [10.5, 10.5, 28.0], "elements": "O Si Si O O Si Si O O Si O O Si O O O O O Si O O O O O O O O O Si O O Si O O O Si Si O O O Si O O O Si O O Si O O Si Si Si O Si O O O O Si O O Si Si Si O Si Si O O O O Hf Hf O Hf Hf O O O Hf Hf O O O O O O O O O O Hf O O O Hf Hf Hf O O O O O O Hf O Hf O O O O O O O O O Hf Hf Hf O O O Hf O O O Hf O O Hf Hf Hf O O Hf O O Hf O O Hf O Hf Li Li Li O O O O Ba O Ba Li Li Li", "tags": "1000101111101001001100001010101011101111000010000101110001101010001001101211121122121222121222211212211122211212112222212111111212112122221111221111111111111", "positions_angstrom": [[10.202, 10.509, 10.069], [2.773, 7.508, 6.1], [5.548, 6.995, 6.904], [3.584, 1.217, 7.845], [2.44, 2.103, 10.098], [3.217, 6.475, 8.61], [10.249, 4.918, 10.602], [0.763, 0.332, 12.608], [3.425, 10.082, 9.821], [2.668, 8.724, 10.419], [8.204, 2.53, 9.189], [2.497, 7.604, 7.7], [0.971, 10.349, 14.205], [8.548, 8.969, 5.942], [0.393, 4.509, 6.679], [9.179, 7.289, 13.958], [6.854, 7.806, 7.416], [10.115, 5.268, 9.042], [3.61, 1.156, 9.442], [3.096, 3.372, 12.412], [9.142, 8.653, 8.512], [6.147, 5.694, 6.142], [2.276, 0.732, 5.713], [8.913, 0.657, 7.479], [1.289, 4.441, 10.906], [10.33, 0.14, 5.335], [10.168, 8.581, 11.921], [8.212, 4.478, 7.386], [10.121, 10.155, 11.665], [4.796, 1.503, 5.563], [9.236, 3.763, 11.126], [2.027, 4.667, 6.632], [3.151, 7.119, 10.106], [8.649, 0.118, 12.179], [4.991, 2.004, 9.832], [0.05, 9.358, 8.933], [5.261, 3.613, 9.548], [1.24, 8.781, 14.4], [6.024, 10.4, 12.304], [2.847, 8.723, 11.984], [6.69, 4.342, 6.843], [7.545, 0.778, 5.219], [4.416, 7.71, 5.948], [2.776, 3.269, 6.223], [7.199, 0.486, 11.457], [5.593, 3.934, 7.985], [2.401, 5.958, 5.664], [9.656, 5.201, 7.494], [9.346, 6.672, 6.883], [7.28, 2.133, 11.716], [8.824, 0.057, 5.947], [2.697, 3.517, 10.895], [10.106, 7.149, 12.628], [1.174, 8.548, 9.771], [1.202, 10.078, 6.04], [2.55, 5.073, 8.12], [4.798, 6.534, 8.264], [9.661, 6.173, 11.415], [3.912, 4.332, 10.102], [6.364, 1.635, 5.976], [6.558, 4.165, 10.384], [6.475, 1.238, 7.558], [7.833, 3.184, 10.621], [3.366, 1.736, 6.33], [7.773, 1.135, 8.541], [0.888, 9.844, 7.63], [0.566, 4.032, 15.705], [8.456, 7.984, 7.208], [6.737, 3.186, 5.731], [0.029, 2.858, 16.673], [7.356, 0.213, 9.834], [1.851, 8.677, 5.447], [4.368, 3.738, 18.31], [4.427, 2.368, 22.053], [8.215, 9.881, 16.783], [7.822, 3.8, 18.295], [0.955, 9.061, 18.335], [2.676, 1.22, 22.477], [2.302, 0.666, 14.715], [4.932, 0.989, 15.964], [2.674, 10.285, 20.949], [6.179, 10.284, 20.948], [1.36, 3.51, 14.455], [4.426, 3.621, 20.471], [5.952, 2.465, 18.086], [6.179, 8.911, 22.418], [9.677, 8.91, 22.429], [7.937, 8.873, 20.466], [3.254, 6.792, 14.763], [2.674, 6.472, 22.478], [6.183, 9.755, 18.57], [4.427, 0.896, 20.662], [9.674, 5.03, 20.954], [7.926, 6.149, 20.658], [6.177, 1.219, 22.476], [0.977, 0.134, 17.004], [8.244, 8.601, 18.352], [4.426, 7.618, 22.05], [1.299, 6.87, 15.077], [0.918, 8.872, 20.466], [7.929, 3.623, 20.469], [9.683, 10.118, 18.778], [2.755, 10.129, 18.802], [7.709, 1.504, 15.525], [0.925, 0.9, 20.66], [2.673, 5.032, 20.956], [4.425, 6.146, 20.663], [0.877, 6.068, 18.319], [6.163, 4.845, 18.875], [6.178, 3.66, 22.424], [1.471, 5.18, 16.53], [7.928, 0.899, 20.657], [10.017, 0.202, 14.845], [9.944, 7.574, 18.832], [0.925, 3.621, 20.474], [2.672, 8.912, 22.417], [6.176, 6.471, 22.476], [7.928, 2.366, 22.051], [6.176, 5.033, 20.953], [4.779, 6.134, 15.844], [4.427, 8.871, 20.466], [8.12, 7.319, 16.772], [3.709, 9.256, 16.613], [6.595, 0.834, 17.138], [2.582, 4.836, 18.868], [8.337, 1.865, 18.05], [9.697, 4.854, 18.748], [7.928, 7.618, 22.049], [2.399, 7.514, 18.643], [9.672, 3.658, 22.427], [9.612, 1.013, 16.772], [2.986, 0.641, 16.777], [0.923, 7.619, 22.05], [0.678, 7.681, 16.773], [9.673, 6.467, 22.478], [9.676, 10.28, 20.951], [9.676, 1.215, 22.478], [0.924, 6.147, 20.662], [4.184, 8.499, 18.386], [7.65, 4.38, 16.391], [3.056, 2.275, 17.894], [8.162, 6.009, 15.399], [2.676, 3.661, 22.429], [0.925, 2.366, 22.056], [9.177, 8.808, 15.406], [2.256, 2.235, 13.622], [1.582, 4.502, 12.992], [6.292, 6.04, 14.596], [4.501, 4.311, 16.347], [1.035, 6.451, 13.049], [10.017, 5.181, 15.146], [4.334, 9.405, 13.906], [5.17, 7.068, 17.483], [5.929, 2.993, 14.493], [8.491, 0.773, 14.013], [1.442, 3.066, 18.676], [2.701, 6.903, 12.196]]}, "run_times": ["melt and quench of 2 cells with the learned potential PET-MAD, 64 runs (157 atoms): 1,957 to 4,808 s each on 4 vCPUs (AMD EPYC, Intel Xeon).", "r²SCAN relaxation, 126 runs (157 atoms): 85 to 944 s each on 16 vCPUs (AMD EPYC, Intel Xeon).", "HSE06 single point, 4 runs (157 atoms): 383 to 562 s each on 16 vCPUs (AMD EPYC)."]}